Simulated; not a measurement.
{"formula": "YCuS2", "space_group": "P2_12_12_1", "property": "Bader charges", "method": {"name": "r²SCAN, with Bader's analysis of the density", "program": "our DFT code", "known_error": "In our tests on over 100 crystals, our DFT code's and VASP's mean charges of an element differed by 0.01 e in the median, and by about 0.3 e at most, in perchlorates, where our DFT code's match a calculation with all the electrons."}, "notes": ["A Bader charge is not an oxidation state: in a salt it's usually smaller, and in an alloy it also counts how the atoms share the space.", "Our own script averages the atoms' charges, and gives any maximum of the density on a bond between two like atoms of a non-metal or metalloid to those atoms.", "The remaining notes are on the crystal's structure and ground state.", "r²SCAN puts Cu's and Ag's filled d levels too high, so such a compound's gap is typically 0.6 to 1.1 eV too narrow, and can close."], "caution": "The crystal's structure or ground state is in some doubt; see the notes after the results.", "values": {"mean_charges_e": {"Y": 2.0, "Cu": 0.5, "S": -1.25}, "mean_basin_volumes_Å3": {"Y": 14.2, "Cu": 14.3, "S": 25.8}}, "structure": {"cell": {"a": 4.21, "b": 6.059, "c": 12.557}, "sites": [["Y", "4a", 0.2272, 0.1862, 0.1233], ["Cu", "4a", 0.008, 0.3111, 0.6287], ["S", "4a", 0.2266, 0.1127, 0.7767], ["S", "4a", 0.2331, 0.5241, 0.9804]], "relaxed_in": "r²SCAN", "starting_structure": "a calculated one from the Materials Cloud three-dimensional crystals database, as copied in the data set Massive Atomic Diversity"}, "ground_state": {"method": "r²SCAN", "program": "our DFT code", "energy_above_hull_meV_per_atom": 52, "magnetic_order": "none"}, "notes_on_the_results": {"notes": ["The remaining notes are on the crystal's structure and ground state.", "The crystal lies 52 meV per atom above another structure of this formula, one from the Materials Project in space group Pnma."]}, "run_times": {"this_property": ["Our DFT code, r²SCAN single point with Bader charges (16 atoms, 150 k-points): 48 s on 4 vCPUs (AMD EPYC)."]}}